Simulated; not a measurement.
{"formula": "RbBiNiCl6", "space_group": "P312", "property": "band gap", "method": {"name": "HSE06, without phonons or spin–orbit coupling, but for the values that name the coupling", "program": "dft", "known_error": "In our tests on 44 magnetic insulators of 3d metals, HSE06 missed the measured gap, mostly an edge of absorption, by 0.7 eV on average, and was usually too wide."}, "notes": ["The least direct gap is taken within one spin.", "HSE06's band edges were sought on its k-mesh, at points where the ground state's bands lie at or near their edges, and where its own levels pointed to a narrower gap. So a place that symmetry doesn't fix is usually taken from those bands, and is only rough.", "Excitations within a partly filled d shell can absorb light far below this gap.", "That is with the moments along c, and is only an estimate, since a magnet's band edges may be other states in the two methods.", "Coordinates of k are in the reciprocal axes of the conventional cell.", "The remaining notes are on the crystal's structure and ground state.", "r²SCAN+U+rVV10 can choose the wrong magnetic order, or give one to a crystal that really has none."], "caution": "The crystal's structure or ground state is in some doubt; see the notes after the results.", "structure": {"cell": {"a": 6.677, "c": 7.093}, "sites": [["Rb", "1a", 0, 0, 0], ["Bi", "1d", "1/3", "2/3", 0.5], ["Ni", "1f", "2/3", "1/3", 0.5], ["Cl", "6l", 0.3832, 0.033, 0.7038]], "relaxed_in": "r²SCAN+U+rVV10 (U = 2.4 eV on Ni)", "starting_structure": "a calculated one from the Alexandria database"}, "values": {"band_gap_eV": 4.06, "gap_type": "indirect, but nearly direct", "valence_top_at": "near k = (0.17, 0.11, 0.5)", "conduction_bottom_at": "L", "least_direct_gap_eV": 4.08, "least_direct_gap_at": "L", "band_gap_with_spin_orbit_eV": 3.91, "sizes_of_the_largest_moments_within_atomic_spheres_μB": {"Ni": 1.71}}, "ground_state": {"method": "r²SCAN+U+rVV10", "program": "dft", "energy_above_hull_meV_per_atom": 47, "band_gap_eV": 3.18, "band_gap_with_spin_orbit_eV": 3.03, "magnetic_order": "ferromagnetic", "kind_of_order_is_decided_in_this_method": false}, "notes_on_the_results": {"notes": ["Both edges belong to the minority spin.", "The gap with spin–orbit coupling is HSE06's, less the 0.15 eV that the coupling takes from the gap in r²SCAN+U+rVV10 on this structure.", "The remaining notes are on the crystal's structure and ground state.", "The magnetic order is undecided, since the lowest states are too close to rank with confidence."]}, "run_times": {"this_property": ["HSE06 single point with band energies (9 atoms, 3×3×3 k-mesh, bands at 6 k-points, spin-polarised): 66 s on 16 vCPUs (Intel Xeon)."]}}